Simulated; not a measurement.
{"title": "HCl splitting its H–Cl bond, from starts over AlCl₂ and O, on bare α-Al₂O₃(0001) (after 2 HCl)", "sort": "a cation's further halogenation", "process": "chemical etching, by neutral molecules or atoms in a vacuum, with no ions, light or solvent", "equation": "*AlCl₂ + HCl(g) → *AlCl₂–Cl + H (on 1 O)", "notation": "A star marks an atom that is bound to the rest of the solid, a dot a dangling bond, and (g) one molecule or atom in the gas. A cation is written with every halogen that touches it, shared ones included, and without its other anions, so that isn't its valence.", "surface": "bare α-Al₂O₃(0001). The surface had already been through *Al + *O + HCl(g) → *Al–Cl + *O–H. Then came *AlCl + *O + HCl(g) → *AlCl–Cl + *O–H. Each earlier step gave the lowest such product that a search found, whatever its barrier. A freer search of one of those steps ended with another bond broken, and the search for this step didn't start from that form, whatever its energy.", "molecules": ["HCl, hydrogen chloride"], "series": [{"series": "A molecule parts over two of the surface's atoms (the etchant: HCl; the proton's relay: none; the earlier steps: 2 × HCl on one cation; the atoms to which its halves are drawn: a cation and O)", "what_changes": "the surface and its site", "here": "bare α-Al₂O₃(0001); Al and O"}, {"series": "A molecule parts over two of the surface's atoms (the etchant: HCl; the proton's relay: none; the surface: bare α-Al₂O₃(0001); the atoms to which its halves are drawn: Al and O; the earlier steps' gas: HCl)", "what_changes": "the number of earlier steps on that atom", "here": "2"}, {"series": "A molecule parts over two of the surface's atoms (the etchant: HX; the proton's relay: none; the surface: bare α-Al₂O₃(0001); the earlier steps: 2 × HX on one Al; the atoms to which its halves are drawn: Al and O)", "what_changes": "the halogen X", "here": "Cl"}], "method": {"slab": "The slab was cut from the bulk crystal, with 4 Al–O₃–Al layers, of which the lowest is held. Its back is bare and relaxed. For this record DFT relaxed all but the 35 held atoms of the slab's 144 (Al₅₆H₂O₈₄Cl₂), in a periodic cell of 12.58 by 12.58 Å at 120° (1.37 nm²) that is 22.5 Å high.", "dft": "Plane-wave PAW DFT, with a cutoff of 540 eV (around which the plane waves fade out), the Γ point alone, Gaussian smearing of 0.01 eV and a dipole correction. Each gas is one molecule in a box, at the same cutoff. Structures were converged on r²SCAN+rVV10's own forces, to 0.03 eV/Å unless a doubt says otherwise, by our optimiser, in which a learned potential only chooses the next point. Each energy is then a single point with a search for lower electronic states, magnetic ones included. The values in HSE06-D3(BJ), rev-vdW-DF2, RPBE and ωB97M-V are such single points on r²SCAN+rVV10's structures, and not those methods' own minima or saddles. RPBE has no dispersion term, so can put a state that dispersion binds, as it does a large adsorbed molecule, far too high. The values on a finer k-mesh are single points on the same structures.", "search": "Paths were searched with the potential PET-MAD (PET-MAD-S 1.6, learned from r²SCAN without spin), with D3(BJ) added. From 5 choices of reacting atoms it relaxed 240 poses with the bonds half made, tried to climb from 5 of them to saddles, and drove the bonds from 78 other starts, and found 0 paths. The choices were of these sorts: over two bonded atoms; over two atoms that aren't bonded. A path, or another reaction altogether, may exist. Beside those counts, a second search from 25 new starts, with another learned potential, offered DFT no further path.", "zero_point_terms": "They are harmonic, from the vibrations of 11 atoms at and around the reacting bonds, with all the others held."}, "known_errors": ["This sort of step hasn't been checked against measurements. Where 17 saddles from the same search were set against experiments, mostly for small molecules on silicon and metals, r²SCAN+rVV10's energy from the gas was off by 0.38 eV on average (70% of their mean size), and too low in 16.", "In a random 44 steps with a whole barrier, a harder search from another seed moved that by a mean 0.04 eV (3%), and lowered no highest saddle by over 0.05 eV, but in two it found only a barrier 0.3 or 0.5 eV (5 or 48%) higher. Of eight with a partial or stray path, it lowered one by 1.05 eV (75% of those barriers' mean). Of 11 with no barrier, it gave a saddle in one. ", "Energies are electronic ones, extrapolated to no smearing, with no zero-point, thermal or entropy terms and no spin–orbit coupling. They hold for this slab and coverage, and the slab's size wasn't varied for this case.", "A surface that earlier steps prepared may not be in its lowest form. "], "doubts": ["Some of these results are doubtful; see the notes after them."], "reacting_bonds": {"mechanism_searched": "The molecule's Cl goes to Al. Its H is drawn towards O, but may end elsewhere.", "where_the_product's_search_began": "over two bonded atoms", "bonds_to_form": ["Al134–Cl145"], "bonds_to_break": ["Cl145–H146"], "pairs_that_the_search_drew_together": ["O132–H146"], "bonds_free_to_break_or_stay": ["Al134–O132"]}, "outcome": "No path for this step was found, so the barrier is unknown. The search ended thus: “The search with the potential found no path.” The product is the lowest that a separate search with the potential found, relaxed by DFT.", "values": [{"quantity": "barrier", "definition": "No path was found.", "eV": null}, {"quantity": "reaction energy, with further reactions", "definition": "The energy of the surface after the step less that of the reactants apart. It's negative where the step releases energy. It isn't that of the equation as written, since other bonds have changed too (in the surface after the step, Al134–Cl141 and Al134–Cl143 parted).", "eV": {"r²SCAN+rVV10": -2.64, "HSE06-D3(BJ)": -2.66, "rev-vdW-DF2": -2.4, "RPBE": -2.37, "ωB97M-V": -2.64, "r²SCAN+rVV10 on a finer k-mesh": -2.64}, "agreement": "The slab's 4 methods with dispersion agree on the sign, and span 0.26 eV, or 10% of r²SCAN+rVV10's value. RPBE, without dispersion, has the same sign as r²SCAN+rVV10.", "zero_point_term_to_add_eV": {"r²SCAN+rVV10": 0.15}}], "states": {"about": "All of these are r²SCAN+rVV10's, unless a key names another method. An atom's number is its place in the cell, and a bonded neighbour is any atom within about 1.3 times the sum of the covalent radii, which at a saddle can be a mere contact. Energies count from the surface before the step, with any arriving gas far away. Stiff vibrations are the harmonic ones above 1300 cm⁻¹, of the atoms around the reacting bonds alone. A slab's gap and edges are those of the whole thin slab at its k-points, surface states and underside included, so they aren't the material's own. Where a molecule has no bound empty level, its LUMO is a state of its box. The dipole is the whole cell's, and is positive where its positive end is on top.", "in_order": [{"state": "the surface before the step", "is": "a minimum", "lengths_Å": {"Al134–O132": 1.77}, "stiff_vibrations_per_cm": [3366], "bonded_neighbours_Å": {"O132": "Al106 1.77, Al134 1.77, Al104 1.86", "Al134": "O132 1.77, O113 1.77, O121 2.09, Cl141 2.24, Cl143 2.32"}, "bader_charges_e": {"O132": -1.71, "Al134": 2.56}, "gap_eV": {"r²SCAN+rVV10": 4.61, "HSE06-D3(BJ)": 5.27}, "band_edges_from_the_vacuum_eV": {"r²SCAN+rVV10": {"highest_filled": -7.11, "lowest_empty": -2.5}, "HSE06-D3(BJ)": {"highest_filled": -7.71, "lowest_empty": -2.44}}, "dipole_e_Å": -0.96}, {"state": "the arriving gas", "is": "a molecule of HCl", "lengths_Å": {"Cl145–H146": 1.28}, "stiff_vibrations_per_cm": [2974], "bonded_neighbours_Å": {"Cl145": "H146 1.28", "H146": "Cl145 1.28"}, "bader_charges_e": {"Cl145": -0.29, "H146": 0.29}, "homo_lumo_gap_eV": {"r²SCAN+rVV10": 7.77, "HSE06-D3(BJ)": 8.29}}, {"state": "the surface after the step", "is": "a minimum", "energy_eV": -2.64, "lengths_Å": {"Al134–Cl145": 2.08, "Cl145–H146": 3.3, "O132–H146": 0.96, "Al134–O132": 3.07}, "stiff_vibrations_per_cm": [3677, 3846], "bonded_neighbours_Å": {"O132": "H146 0.96, Al106 1.79, Al104 1.92", "Al134": "O113 1.70, O121 1.83, O128 1.87, Cl145 2.08", "Cl145": "Al134 2.08", "H146": "O132 0.96"}, "bader_charges_e": {"O132": -1.47, "Al134": 2.55, "Cl145": -0.82, "H146": 0.6, "sum over the atoms from the gas": -0.22}, "gap_eV": {"r²SCAN+rVV10": 4.52, "HSE06-D3(BJ)": 5.23}, "band_edges_from_the_vacuum_eV": {"r²SCAN+rVV10": {"highest_filled": -7.54, "lowest_empty": -3.02}, "HSE06-D3(BJ)": {"highest_filled": -8.2, "lowest_empty": -2.98}}, "dipole_e_Å": -1.37, "other_bonds_since_the_reactants": "O128–Al134, Al136–Cl143 and Al137–Cl141 formed, and Al134–Cl141 and Al134–Cl143 parted"}]}, "structures": {"about": "Positions in Å of the reacting groups and the atoms that hold them, with the vacuum along +z. The minima and saddles are r²SCAN+rVV10's. The slab is periodic in its plane, so two bonded atoms may be printed a cell apart.", "the surface before the step": "Al104 -1.76 2.09 11.52; Al106 -0.04 0.06 11.76; O113 2.39 2.00 12.60; O121 0.65 4.16 12.58; O128 3.16 4.65 12.61; O132 -0.35 1.57 12.62; Al134 0.94 2.34 13.56; Cl141 0.84 3.78 15.28; Cl143 1.23 0.65 15.12", "the surface after the step": "Al104 -1.83 2.08 11.46; Al106 -0.05 0.02 11.77; O113 2.47 2.03 12.57; O121 0.58 4.24 12.78; O128 3.11 4.51 12.73; O132 -0.40 1.56 12.62; Al134 1.95 3.31 13.56; Cl141 4.31 5.60 15.43; Cl143 5.29 1.06 15.38; Cl145 1.42 3.10 15.56; H146 -0.72 1.62 13.52"}, "notes_on_the_results": {"doubts": ["By the surface after the step, Al136–Cl143 formed, and Al134–Cl141 and Al134–Cl143 parted too. The search didn't ask for that, and the energies include it."]}, "run_times": ["search for the lowest product with the learned potential PET-MAD and D3(BJ), 4 runs (142 to 146 atoms): 451 to 879 s each on 16 vCPUs (AMD EPYC, Intel Xeon).", "r²SCAN+rVV10 relaxation, with the learned potential PET-MAD choosing the steps, 13 runs (140 to 146 atoms): 32 to 210 s each on 16 vCPUs (AMD EPYC, Intel Xeon).", "r²SCAN+rVV10 single point, with a search for lower electronic states, 15 runs (140 to 146 atoms): 43 to 128 s each on 16 vCPUs (AMD EPYC, Intel Xeon).", "r²SCAN+rVV10 relaxation of a molecule in the DFT code, with the learned potential PET-MAD choosing the steps (2 atoms): 11 s on 8 vCPUs (AMD EPYC).", "r²SCAN+rVV10 single point of a molecule in the DFT code, with a search for lower electronic states, 2 runs (2 atoms): 15 to 44 s each on 8 vCPUs (AMD EPYC, Intel Xeon).", "relaxations with the learned potential PET-MAD and D3(BJ) (144 atoms): 400 s on 8 vCPUs (AMD EPYC).", "search for the step's paths with the learned potential PET-MAD and D3(BJ), 2 runs (146 atoms): 6,044 to 20,789 s each on 16 vCPUs (AMD EPYC, Intel Xeon).", "starts for a second search with the learned potential PET-MAD and D3(BJ), 2 runs (146 atoms): 234 to 422 s each on 8 vCPUs (AMD EPYC, Intel Xeon).", "searches for saddles and their ends with a learned potential, and not DFT, 2 runs (146 atoms): 209 to 214 s each on one shared H100.", "rev-vdW-DF2 single point of a molecule in the DFT code, with a search for lower electronic states (2 atoms): 12 s on 8 vCPUs (AMD EPYC).", "RPBE single point of a molecule in the DFT code, with a search for lower electronic states (2 atoms): 6 s on 8 vCPUs (AMD EPYC).", "HSE06-D3(BJ) single point of a molecule in the DFT code, with a search for lower electronic states (2 atoms): 14 s on 8 vCPUs (AMD EPYC).", "ωB97M-V single point of a molecule in the DFT code, with a search for lower electronic states (2 atoms): 33 s on 8 vCPUs (AMD EPYC).", "rev-vdW-DF2 single point, with a search for lower electronic states, 2 runs (144 to 146 atoms): 46 to 69 s each on 16 vCPUs (Intel Xeon).", "RPBE single point, with a search for lower electronic states, 2 runs (144 to 146 atoms): 21 to 23 s each on 16 vCPUs (AMD EPYC).", "HSE06-D3(BJ) single point, with a search for lower electronic states, 2 runs (144 to 146 atoms): 12 s each on one H200.", "ωB97M-V single point, with a search for lower electronic states, 2 runs (144 to 146 atoms): 24 to 25 s each on one H200.", "r²SCAN+rVV10 force constants by finite differences in the DFT code, 2 runs (144 to 146 atoms): 372 to 508 s each on 16 vCPUs (AMD EPYC, Intel Xeon).", "r²SCAN+rVV10 force constants by finite differences in the DFT code (2 atoms): 27 s on 8 vCPUs (AMD EPYC)."]}